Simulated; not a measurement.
{"material": "amorphous SiO₂/largely crystalline HfO₂ with an oxide layer of 75% Sr and 25% Ho", "family": "dipole layers between amorphous silica and largely crystalline hafnia", "design": {"dopant": "Sr", "codopant": "Ho", "share": 25}, "added_cations_1e14_per_cm2": {"Ho": 1.81, "Sr": 5.44}, "method": "Learned potentials made this structure. NEP89 quenched the two films, and PET-MAD relaxed them, and then, with every mass set to 25 u, melted the middle of the stack at 5000 K, held it at 3200 K for 4.5 ps, cooled it to 1400 K in 9 ps and then to 100 K, and relaxed it. r²SCAN in our DFT code at 500 eV (PAW, Γ point, dipole correction) then relaxed it for up to 12 steps, towards 0.12 eV/Å. Atoms tagged 0 stayed where the potentials put them, and those tagged 2 moved as one body. The undoped stacks' and crystalline oxides' values were calculated beforehand in our DFT code, with the same PAW files. A threshold shift is the vacuum step of a blank, which is the same stack with a layer of HfO₂, less this stack's. The learned potential is poor for open 4f shells, so it melted Y in place of Ho, and only the DFT relaxation tells the two apart. There Ho is trivalent, with its 4f electrons held in the core, so their levels are left out of the gap.", "check_against_measurements": "This method missed its check: for six elements, differences between mean shifts were 0.32 V off, where 0.25 was allowed and predicting no change gives 0.44. That supports a large change's direction, and not its size. The other quantities are unchecked. No measured shift was compared for Ho. Measured with Sr alone, in other stacks: the most negative of five caps of unknown dose (Kirsch et al., Applied Physics Letters, 2008), whose shifts were 0.25 to 0.6 V in size (Sivasubramani et al., VLSI Symposium 2007).", "limits": "There is no silicon channel, gate metal or fixed charge, and the layer was put at the interface by hand. The potentials have no explicit long-range electrostatics. PET-MAD's energies favour large dipoles more than r²SCAN's do, so it probably exaggerates differences between layers. The slab's free faces can set its gap. The melt's height is fixed by an assumed volume for each oxide, which the added thickness mostly repeats.", "note": "This is one small glass. Its step scatters from glass to glass by 0.6 to 1.2 V, depending on the layer, so only the mean of many is a prediction. A state's shares are as our DFT code divides it among the atoms, and another division would give other shares.", "caution": "Some of these results are doubtful; see the notes after them.", "zero_of_the_shifts": "The blank only adds HfO₂ to HfO₂, which should shift nothing, yet its vacuum step lies 0.26 ± 0.05 V from that of the stack with no layer, for an unknown cause. So the zero of these shifts is unsure by about that much, and those from the blank were mostly more negative than the measured ones.", "threshold_shift_of_all_cells_V": {"mean": -0.954, "standard_error": 0.081, "cells": 128, "mean_from_the_stack_with_no_layer": -0.689}, "r2SCAN": {"vacuum_step_hafnia_less_silica_eV": -1.172, "slab_gap_eV": 3.993, "highest_filled_state_shares": {"Si": 0.0, "O": 0.94, "Hf": 0.03, "Sr": 0.02, "Ho": 0.0}, "lowest_empty_state_shares": {"Si": 0.01, "O": 0.42, "Hf": 0.55, "Sr": 0.02, "Ho": 0.01}, "threshold_shift_V": -0.761, "largest_force_left_eV_per_angstrom": 0.099, "dopants": {"Ho": {"effective_coordination_number": 5.36, "oxygen_bond_angstrom": 2.216, "share_of_its_oxygens_on_Si": 0.27, "share_of_its_oxygens_on_Hf": 0.64}, "Sr": {"effective_coordination_number": 4.55, "oxygen_bond_angstrom": 2.5, "share_of_its_oxygens_on_Si": 0.36, "share_of_its_oxygens_on_Hf": 0.59}}, "Si_O_Si_bridges": 44, "oxygens_on_one_Si": 8, "O_O_bonds": 0}, "structure_from_the_learned_potentials": {"cell_angstrom": [10.5, 10.5, 29.0], "elements": "Si O O O O Si Si O O O Si O Si O O Si Si O Si Si O O O O O O O Si O O Si O O O O O O O Si O Si Si O O Si O Si O O O O Si O O O O Si O O O Si O O Si O O Si O O Si Si Si O Hf Hf O O O O O O O O Hf O Hf O O O O O Hf O Hf O Hf O O O O O Hf Hf O O Hf Hf O O O O O Hf Hf O O O O Hf Hf O O O O Hf Hf O O O O Hf Hf O O Hf Hf O Hf Hf O O O Hf O O Sr O O Ho O Sr Sr O Sr Sr O Ho O O Sr O", "tags": "00000101101101110010101010110010110000110110010101101101111000011010010022122212111111222121212112212111221211122211112212211211122222211221221111111111111111111", "positions_angstrom": [[2.89, 8.423, 5.77], [7.888, 6.806, 6.118], [8.286, 2.009, 7.096], [9.665, 8.575, 5.622], [4.387, 8.602, 5.194], [10.324, 9.636, 11.951], [6.776, 9.222, 8.651], [4.12, 3.044, 9.995], [0.519, 5.362, 12.774], [8.072, 8.752, 7.788], [1.31, 0.423, 14.39], [2.254, 4.511, 10.942], [1.938, 3.24, 6.837], [6.627, 8.114, 11.699], [9.478, 7.004, 13.9], [8.52, 5.48, 9.908], [1.843, 8.073, 8.311], [3.144, 2.26, 6.357], [10.116, 6.711, 12.432], [1.388, 6.0, 6.312], [6.556, 2.23, 10.45], [4.971, 0.527, 5.605], [1.084, 9.503, 15.19], [1.742, 9.541, 5.413], [8.711, 3.928, 10.258], [8.966, 5.626, 8.306], [9.361, 6.38, 11.008], [7.983, 2.766, 11.14], [0.643, 9.047, 7.77], [0.4, 2.81, 6.533], [0.093, 1.28, 10.177], [2.182, 4.626, 6.074], [4.516, 6.715, 10.795], [7.57, 3.06, 12.651], [7.006, 9.18, 5.36], [5.868, 2.868, 6.049], [1.496, 6.551, 7.843], [10.315, 5.756, 6.014], [3.246, 7.703, 11.184], [6.159, 7.836, 9.178], [8.16, 8.385, 6.193], [7.166, 9.661, 11.551], [6.362, 0.164, 12.496], [10.125, 0.452, 6.142], [8.85, 5.644, 6.683], [0.332, 10.222, 10.545], [0.329, 9.528, 6.232], [2.291, 8.003, 9.872], [4.987, 1.571, 8.108], [9.256, 1.694, 11.046], [2.583, 6.737, 12.34], [9.874, 1.693, 7.114], [7.124, 10.106, 9.949], [3.702, 9.005, 11.957], [2.157, 7.042, 5.334], [6.971, 5.764, 10.358], [6.061, 7.082, 10.56], [1.488, 2.085, 10.503], [0.374, 8.134, 12.127], [5.635, 9.435, 7.524], [4.702, 1.822, 6.516], [6.578, 3.609, 8.41], [3.113, 8.473, 7.387], [2.125, 5.176, 12.419], [0.308, 0.204, 13.076], [1.97, 3.516, 8.422], [2.47, 3.269, 9.937], [10.328, 1.296, 8.599], [8.047, 4.34, 6.219], [5.544, 2.623, 9.248], [7.188, 3.207, 6.941], [5.518, 9.542, 5.911], [3.491, 1.99, 21.978], [10.49, 0.52, 23.371], [10.065, 8.12, 15.535], [6.986, 1.99, 21.982], [5.236, 4.478, 23.748], [5.241, 6.919, 23.798], [5.296, 8.609, 20.075], [5.242, 9.727, 23.744], [5.345, 0.614, 19.845], [5.329, 8.592, 15.12], [8.692, 8.615, 20.126], [0.054, 9.894, 19.705], [5.064, 6.308, 16.757], [0.209, 4.39, 19.568], [10.487, 4.518, 21.791], [10.485, 7.241, 21.985], [10.496, 9.769, 21.786], [2.082, 5.488, 18.954], [1.743, 9.724, 23.742], [5.26, 7.182, 18.458], [3.488, 4.519, 21.792], [1.53, 7.305, 18.345], [10.488, 1.993, 21.984], [6.756, 4.429, 19.712], [10.381, 8.736, 17.943], [3.489, 7.239, 21.988], [8.736, 4.478, 23.746], [8.638, 3.135, 15.856], [6.993, 7.237, 21.979], [3.52, 4.131, 19.572], [5.331, 2.049, 17.028], [8.771, 6.914, 16.516], [1.743, 1.666, 23.794], [3.491, 0.52, 23.369], [3.729, 10.036, 19.39], [8.735, 6.922, 23.806], [6.707, 3.384, 17.988], [6.867, 8.649, 18.012], [8.728, 3.631, 19.938], [3.495, 9.764, 21.787], [6.989, 5.771, 23.375], [8.737, 3.108, 22.273], [5.246, 3.222, 20.241], [5.907, 0.767, 15.238], [10.186, 6.256, 19.036], [0.135, 3.369, 17.88], [6.988, 0.522, 23.373], [8.738, 8.358, 22.27], [6.96, 0.709, 17.63], [1.736, 4.474, 23.746], [8.743, 9.73, 23.738], [3.412, 8.171, 18.224], [6.686, 9.668, 16.151], [1.738, 8.355, 22.27], [8.935, 0.602, 19.398], [1.763, 3.23, 20.184], [4.933, 5.632, 19.634], [5.236, 1.671, 23.801], [5.238, 3.11, 22.273], [5.242, 8.356, 22.272], [1.732, 6.916, 23.8], [6.989, 9.767, 21.79], [10.484, 5.77, 23.376], [6.995, 10.124, 19.595], [1.169, 6.907, 16.317], [1.739, 3.108, 22.271], [3.486, 5.769, 23.378], [0.662, 1.692, 15.177], [8.737, 1.67, 23.8], [6.99, 4.515, 21.791], [8.694, 7.419, 18.432], [1.769, 0.334, 19.308], [1.485, 8.36, 20.12], [3.45, 6.864, 15.182], [8.706, 9.628, 12.073], [3.752, 3.115, 17.901], [4.626, 9.969, 13.641], [8.535, 9.563, 15.45], [4.89, 2.894, 13.33], [6.989, 5.011, 16.046], [2.872, 0.71, 14.05], [8.507, 1.354, 14.131], [1.933, 1.644, 17.331], [5.311, 3.325, 15.539], [8.631, 2.314, 17.869], [4.059, 0.41, 17.574], [2.902, 4.48, 13.621], [0.204, 4.193, 15.426], [7.221, 6.116, 18.724]]}, "structure_after_r2SCAN": {"cell_angstrom": [10.5, 10.5, 29.0], "elements": "Si O O O O Si Si O O O Si O Si O O Si Si O Si Si O O O O O O O Si O O Si O O O O O O O Si O Si Si O O Si O Si O O O O Si O O O O Si O O O Si O O Si O O Si O O Si Si Si O Hf Hf O O O O O O O O Hf O Hf O O O O O Hf O Hf O Hf O O O O O Hf Hf O O Hf Hf O O O O O Hf Hf O O O O Hf Hf O O O O Hf Hf O O O O Hf Hf O O Hf Hf O Hf Hf O O O Hf O O Sr O O Ho O Sr Sr O Sr Sr O Ho O O Sr O", "tags": "00000101101101110010101010110010110000110110010101101101111000011010010022122212111111222121212112212111221211122211112212211211122222211221221111111111111111111", "positions_angstrom": [[2.89, 8.423, 5.77], [7.888, 6.806, 6.118], [8.286, 2.009, 7.096], [9.665, 8.575, 5.622], [4.387, 8.602, 5.194], [10.369, 9.467, 11.815], [6.776, 9.222, 8.651], [4.128, 2.99, 10.009], [0.602, 5.291, 12.648], [8.072, 8.752, 7.788], [1.348, 0.02, 14.328], [2.288, 4.56, 10.812], [1.938, 3.24, 6.837], [6.61, 8.002, 11.651], [9.466, 6.914, 13.703], [8.495, 5.38, 9.869], [1.843, 8.073, 8.311], [3.144, 2.26, 6.357], [10.155, 6.59, 12.296], [1.388, 6.0, 6.312], [6.557, 2.182, 10.45], [4.971, 0.527, 5.605], [1.078, 9.098, 15.125], [1.742, 9.541, 5.413], [8.7, 3.826, 10.221], [8.966, 5.626, 8.306], [9.352, 6.268, 10.922], [8.001, 2.683, 11.151], [0.643, 9.047, 7.77], [0.4, 2.81, 6.533], [0.115, 1.242, 10.172], [2.182, 4.626, 6.074], [4.51, 6.618, 10.644], [7.6, 2.932, 12.67], [7.006, 9.18, 5.36], [5.868, 2.868, 6.049], [1.496, 6.551, 7.843], [10.315, 5.756, 6.014], [3.298, 7.648, 11.093], [6.22, 7.79, 9.13], [8.16, 8.385, 6.193], [7.184, 9.53, 11.504], [6.424, 0.011, 12.506], [10.125, 0.452, 6.142], [8.85, 5.644, 6.683], [0.391, 10.178, 10.473], [0.329, 9.528, 6.232], [2.276, 7.959, 9.852], [4.987, 1.571, 8.108], [9.277, 1.608, 11.058], [2.69, 6.711, 12.315], [9.874, 1.693, 7.114], [7.091, 10.088, 9.951], [3.842, 8.979, 11.722], [2.157, 7.042, 5.334], [6.948, 5.661, 10.312], [6.059, 6.993, 10.479], [1.496, 2.079, 10.512], [0.434, 7.974, 11.906], [5.635, 9.435, 7.524], [4.702, 1.822, 6.516], [6.578, 3.609, 8.41], [3.113, 8.473, 7.387], [2.201, 5.147, 12.318], [0.333, -0.075, 13.025], [1.97, 3.516, 8.422], [2.483, 3.248, 9.916], [10.328, 1.296, 8.599], [8.047, 4.34, 6.219], [5.558, 2.606, 9.25], [7.188, 3.207, 6.941], [5.518, 9.542, 5.911], [3.364, 1.112, 21.756], [10.364, -0.358, 23.149], [10.055, 7.684, 15.475], [6.86, 1.112, 21.761], [5.109, 3.599, 23.526], [5.115, 6.041, 23.577], [5.182, 7.764, 19.865], [5.116, 8.849, 23.522], [5.21, -0.233, 19.75], [5.361, 8.056, 14.874], [8.589, 7.782, 19.906], [-0.074, 9.09, 19.52], [5.041, 5.658, 16.473], [0.088, 3.606, 19.391], [10.361, 3.64, 21.569], [10.358, 6.363, 21.764], [10.369, 8.891, 21.565], [1.946, 4.679, 18.741], [1.617, 8.846, 23.52], [5.188, 6.404, 18.231], [3.361, 3.641, 21.57], [1.428, 6.506, 18.146], [10.362, 1.115, 21.763], [6.616, 3.648, 19.492], [10.282, 7.996, 17.737], [3.362, 6.361, 21.766], [8.61, 3.6, 23.525], [8.58, 2.507, 15.774], [6.866, 6.359, 21.758], [3.394, 3.341, 19.376], [5.212, 1.336, 16.841], [8.66, 6.359, 16.225], [1.616, 0.788, 23.572], [3.365, -0.358, 23.147], [3.62, 9.206, 19.212], [8.608, 6.044, 23.584], [6.591, 2.634, 17.765], [6.775, 7.899, 17.826], [8.591, 2.828, 19.713], [3.368, 8.886, 21.566], [6.862, 4.893, 23.153], [8.61, 2.23, 22.051], [5.125, 2.412, 20.01], [5.93, 0.135, 15.196], [10.055, 5.423, 18.688], [0.009, 2.556, 17.756], [6.861, -0.356, 23.152], [8.612, 7.479, 22.049], [6.822, -0.024, 17.564], [1.61, 3.596, 23.525], [8.616, 8.852, 23.517], [3.31, 7.357, 17.99], [6.7, 9.005, 16.032], [1.612, 7.477, 22.049], [8.838, -0.189, 19.233], [1.646, 2.407, 19.962], [4.815, 4.828, 19.365], [5.11, 0.793, 23.579], [5.111, 2.232, 22.051], [5.115, 7.478, 22.05], [1.606, 6.038, 23.578], [6.863, 8.889, 21.568], [10.357, 4.892, 23.154], [6.878, 9.333, 19.436], [1.088, 6.291, 16.108], [1.613, 2.23, 22.049], [3.359, 4.891, 23.156], [0.756, 1.293, 15.128], [8.61, 0.792, 23.578], [6.863, 3.637, 21.57], [8.574, 6.642, 18.176], [1.667, -0.507, 19.2], [1.348, 7.502, 19.912], [3.407, 6.5, 15.073], [8.748, 9.46, 11.926], [3.618, 2.376, 17.683], [4.709, 9.608, 13.576], [8.57, 9.151, 15.425], [4.741, 2.56, 13.108], [6.896, 4.285, 15.774], [2.917, 0.254, 13.989], [8.422, 0.927, 13.994], [1.809, 0.884, 17.288], [5.2, 2.617, 15.337], [8.504, 1.554, 17.727], [3.953, -0.355, 17.438], [3.016, 4.36, 13.434], [0.158, 3.636, 15.511], [7.124, 5.33, 18.486]]}, "notes_on_the_results": {"known_limit": "Where our DFT code holds a lanthanide's 4f shell in the core, it uses pslibrary's PAW files with an added f projector. That projector was set by agreement with VASP, so a repeat in VASP isn't wholly independent. "}, "run_times": ["melt and quench of 2 cells with the learned potential PET-MAD, 64 runs (161 atoms): 2,515 to 6,656 s each on 4 vCPUs (AMD EPYC, Intel Xeon).", "r²SCAN relaxation in our DFT code, 128 runs (161 atoms): 128 to 1,848 s each on 16 vCPUs (AMD EPYC, Intel Xeon).", "HSE06 single point in our DFT code, 4 runs (161 atoms): 502 to 836 s each on 16 vCPUs (AMD EPYC, Intel Xeon)."]}